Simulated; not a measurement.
{"formula": "CuMgMn4O8", "space_group": "P1", "property": "a calculation that gave no result", "of": {"calculation": "magnetocrystalline anisotropy", "settings": {"functional": "r2SCAN", "self-consistent": false}}, "method": {"name": "magnetocrystalline anisotropy, for the crystal as relaxed in r²SCAN+U (U = 3 eV on Cu and 1.7 eV on Mn)", "program": "dft"}, "notes": ["The remaining notes are on the crystal's structure and ground state.", "In our tests on ten oxides and oxychlorides of divalent Cu, the gap in r²SCAN with a U missed measured ones by 0.4 eV on average, and was from 1.0 too narrow to 0.4 too wide.", "r²SCAN+U can choose the wrong magnetic order, or give one to a crystal that really has none.", "Where Cu is beyond divalent, the gap and the moments can be false: r²SCAN with a U gave both to LaCuO₃, whose films are paramagnetic metals (Wang et al., arXiv:2504.07369, 2025).", "With a U, an order of the d orbitals can distort a crystal far more than it really does."], "caution": "The crystal's structure or ground state is in some doubt; see the notes after the results.", "structure": {"cell": {"a": 5.767, "b": 5.779, "c": 6.064, "alpha": 118.22, "beta": 117.2, "gamma": 90.92}, "sites": [["Cu", "1a", 0, 0, 0], ["Mg", "1a", 0.6079, 0.3646, 0.2269], ["Mn", "1a", 0.3892, 0.6343, 0.7717], ["Mn", "1a", 0.5003, 0.9998, 0.5004], ["Mn", "1a", 0.9979, 0.9999, 0.5], ["Mn", "1a", 0.9999, 0.4978, 0.0002], ["O", "1a", 0.2107, 0.2497, 0.9859], ["O", "1a", 0.2479, 0.7757, 0.498], ["O", "1a", 0.2572, 0.2208, 0.5068], ["O", "1a", 0.272, 0.7797, 0.0725], ["O", "1a", 0.7256, 0.2216, 0.931], ["O", "1a", 0.7383, 0.7722, 0.4862], ["O", "1a", 0.7474, 0.2243, 0.4954], ["O", "1a", 0.793, 0.7511, 0.0168]], "relaxed_in": "r²SCAN+U (U = 3 eV on Cu and 1.7 eV on Mn)", "starting_structure": "a calculated one from the Materials Project"}, "ground_state": {"method": "r²SCAN+U", "program": "dft", "energy_above_hull_meV_per_atom": 36, "magnetic_order": "ferrimagnetic"}, "notes_on_the_results": {"notes": ["The anisotropy is not settled, since the spins' response to spin–orbit coupling comes out unstable. An unstable response may be the method's fault, or the calculated collinear order may be no minimum.", "The remaining notes are on the crystal's structure and ground state.", "The crystal's relaxation began in space group Cm with 14 atoms in the primitive cell, and didn't keep that symmetry.", "Learned potentials relaxed some other structures of this formula and put them higher, and DFT didn't calculate them, so one may still be lower.", "Against the structure on which the magnetic orders were first compared, the lowest one's relaxation strains the crystal by up to 1.3% and shifts atoms by up to 0.15 Å."]}, "run_times": {"this_calculation": ["r²SCAN single point with force-theorem magnetic anisotropy, stopped by an error, 3 runs (14 atoms, 5×5×5 k-mesh, spin-polarised): 68 s to 2.0 min each on 16 vCPUs (AMD EPYC), summing to 4.5 min."]}}